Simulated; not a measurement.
{"formula": "Ta5Fe", "space_group": "P4/mmm", "property": "magnetic moments under pressure", "method": {"name": "r²SCAN, from cells of slightly less and more volume with the shape and atoms relaxed, at 0 K", "program": "dft", "known_error": "In our tests of r²SCAN on three strongly magnetic metals, the net moment's fall with pressure was within 12% of the measured one in two of them, but three times too small in YFe₂, and in 29 crystals whose d ln m/d ln V was 1 or more, another meta-GGA found no magnetic order in half, and typically differed by a factor of two in the rest."}, "notes": ["The values leave out spin–orbit coupling.", "The remaining notes are on the crystal's structure and ground state.", "r²SCAN puts the magnetic metals Cr, Fe and Co too low in energy beside many of their compounds, so one that has been made can seem unstable, most of all where that element is among its competing phases.", "r²SCAN can give a metal moments that are too large, or that the real one lacks, and can choose the wrong order."], "structure": {"cell": {"a": 3.206, "c": 9.849}, "sites": [["Ta", "1a", 0, 0, 0], ["Ta", "2g", 0, 0, 0.3486], ["Ta", "2h", 0.5, 0.5, 0.1724], ["Fe", "1d", 0.5, 0.5, 0.5]], "relaxed_in": "r²SCAN", "starting_structure": "a calculated one from the Alexandria database"}, "values": {"log_moment_slope_with_log_volume": 2.67, "hydrostatic_bulk_modulus_GPa": 200}, "ground_state": {"method": "r²SCAN", "program": "dft", "energy_above_hull_meV_per_atom": 38, "magnetic_order": "antiferromagnetic"}, "notes_on_the_results": {"notes": ["With 2% less and more volume (steps of 0.02 in ln V), and the shape and atoms relaxed, in the same magnetic order, the pressure changes by +4.16 and −3.83 GPa, which is a bulk modulus of 200 GPa. Each 1% of volume changes a by 0.33% and c by 0.34%.", "The integral of the spin density's size, which is 0.48 μB per atom, changes by −5.23% when squeezed and by +5.45% when stretched, so d ln m/d ln V is 2.67."]}, "run_times": {"this_property": ["r²SCAN relaxation in a fixed cell, 5 runs (12 atoms, 484 k-points, spin-polarised): from 24 s (2 steps) to 40 s (4 steps) on 16 vCPUs (AMD EPYC), summing to 2.9 min."]}}